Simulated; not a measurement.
{"formula": "BaMgGa", "space_group": "P-62m", "property": "plasma frequency and Fermi velocity", "method": {"name": "r²SCAN", "program": "The DFT code and BoltzTraP2 26.3.1", "known_error": "In our tests on 28 metals, its plasma frequencies missed the measured ones by 13% in the median and were mostly too high, most of all in the magnets Fe and FeSn, at 1.7 and 2.6 times the measured."}, "notes": ["BoltzTraP2 interpolated the bands from 240 irreducible k-points. The sums over the Fermi surface are at 300 K, without spin–orbit coupling. The plasma frequency is Drude's, unscreened. All electrons are taken to have one mean free path λ, which isn't calculated. Correlations that make electrons heavier are left out.", "These are the figures of the magnetic order that is given, and can change much with that order."], "caution": "The crystal's structure or ground state is in some doubt; see the notes after the results.", "values": {"plasma_frequency_eV": 1.45, "rms_fermi_velocity_1e5_m_per_s": 2.49, "resistivity_times_mean_free_path_1e-16_ohm_m2": 68.3, "lowest_plasma_frequency_eV": 1.36, "highest_plasma_frequency_eV": 1.62, "resistivity_times_mean_free_path_along_best_axis_1e-16_ohm_m2": 52.6, "resistivity_times_mean_free_path_along_worst_axis_1e-16_ohm_m2": 80.2}, "structure": {"cell": {"a": 8.119, "c": 4.797}, "sites": [["Ba", "3f", 0.4235, 0, 0], ["Mg", "3g", 0.7716, 0, 0.5], ["Ga", "1a", 0, 0, 0], ["Ga", "2d", "1/3", "2/3", 0.5]], "relaxed_in": "r²SCAN", "starting_structure": "a calculated one from the Alexandria database"}, "ground_state": {"method": "r²SCAN", "program": "dft", "energy_above_hull_meV_per_atom": 74, "magnetic_order": "antiferromagnetic"}, "notes_on_the_results": {"notes": ["The plasma frequency is 1.36 eV in the ab plane and 1.62 along c, with a root mean square of 1.45. On their own k-mesh, these sums have 0.40 states per eV and atom at the Fermi level.", "The resistivity times λ is 80.2 × 10⁻¹⁶ Ω m² in the ab plane and 52.6 along c, with a harmonic mean of 68.3.", "The remaining notes are on the crystal's structure and ground state.", "The crystal lies 74 meV per atom above another structure of this formula, one from OQMD in space group P4/nmm.", "DFT often gives a metal weak moments that the real one lacks, so this one's may not be real."]}, "run_times": {"this_property": ["r²SCAN single point with band energies, 7 runs (18 atoms, 6×6×6 k-mesh, spin-polarised): from 52 s (bands at 240 k-points) to 3.0 min (bands at 320 k-points) on 16 vCPUs, summing to 12 min.", "BoltzTraP2, band interpolation and Boltzmann transport, 4 runs (18 atoms, 18 bands): from 4 s (21 irreducible k-points) to 5 s (240 irreducible k-points) on 4 vCPUs (AMD EPYC), summing to 17 s.", "Together these used 3.1 vCPU-hours."]}}